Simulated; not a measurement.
{"formula": "La6Al2Sn", "space_group": "Immm", "property": "electric field gradients and quadrupole couplings", "method": {"name": "r²SCAN", "program": "dft", "known_error": "In our tests on 74 crystals, none a known magnet or with a U, 83 quadrupole couplings lay typically 10% from the measured ones, but small ones can be far off, and in four salts with nearly degenerate d orbitals Fe's Mössbauer splittings were mostly 1.6 to 3 times too large."}, "notes": ["The gradients are for atoms at rest. Vzz is the tensor's principal value of largest size. A coupling is the size of eQVzz/h, for the isotope's tabulated quadrupole moment Q (Stone, IAEA, INDC(NDS)-0833, 2021). A site's number counts its element's sites in the structure's order.", "Spin–orbit coupling is left out, which can move the gradients at and beside Sn. In our tests it moved some heavy elements' by next to nothing, and Bi's in Bi₂Se₃ by over half.", "The gradients are those of the magnetic state, whose order, uneven filling of the orbitals or slight distortion can give a site a gradient or an asymmetry that the structure's symmetry forbids. Where it makes a site's atoms differ, the largest is given. An NQR line leaves out the hyperfine field of that order, which would split it."], "caution": "Some of these results are doubtful; see the notes after them.", "values": {"sites": {"La1": {"Vzz_1e21_V_per_m2": -9.05, "asymmetry": 0.64, "isotope": "139La", "quadrupole_coupling_size_MHz": 45.1, "highest_NQR_line_MHz": 9.24}, "La2": {"Vzz_1e21_V_per_m2": 13.8, "asymmetry": 0.32, "isotope": "139La", "quadrupole_coupling_size_MHz": 68.5, "highest_NQR_line_MHz": 14.5}, "La3": {"Vzz_1e21_V_per_m2": -14.4, "asymmetry": 0.0, "isotope": "139La", "quadrupole_coupling_size_MHz": 71.6, "highest_NQR_line_MHz": 15.3}, "Al1": {"Vzz_1e21_V_per_m2": 1.02, "asymmetry": 0.09, "Vzz_axis": "along a (towards a neighbouring Al)", "isotope": "27Al", "quadrupole_coupling_size_MHz": 3.62, "highest_NQR_line_MHz": 1.08}, "Al2": {"Vzz_1e21_V_per_m2": -0.1, "asymmetry": 0.26, "Vzz_axis": "along c (towards a neighbouring Al)", "isotope": "27Al", "quadrupole_coupling_size_MHz": 0.36, "highest_NQR_line_MHz": 0.107}, "Sn1": {"Vzz_1e21_V_per_m2": 4.56, "asymmetry": 0.89}, "Sn2": {"Vzz_1e21_V_per_m2": 8.14, "asymmetry": 0.71}}}, "structure": {"cell": {"a": 10.454, "b": 10.28, "c": 11.128}, "sites": [["La", "8l", 0, 0.2114, 0.1746], ["La", "8m", 0.2987, 0, 0.2412], ["La", "8n", 0.318, 0.2735, 0], ["Al", "4e", 0.1298, 0, 0], ["Al", "4i", 0, 0, 0.3816], ["Sn", "2b", 0, 0.5, 0.5], ["Sn", "2d", 0.5, 0, 0.5]], "relaxed_in": "r²SCAN", "starting_structure": "a calculated one from the Alexandria database"}, "ground_state": {"method": "r²SCAN", "program": "dft", "energy_above_hull_meV_per_atom": 72, "magnetic_order": "ferromagnetic", "kind_of_order_is_decided_in_this_method": false}, "notes_on_the_results": {"notes": ["At Al2, a coarser mesh of k-points changes the gradient by 6%.", "By Löwdin's projections, Al1's p orbital along the axis of Vzz holds 0.72 electrons, and the two across it 0.81 each on average; Al2's p orbital along the axis of Vzz holds 0.77 electrons, and the two across it 0.84 each on average. These counts move charge from anions to cations, so they compare only between sites with like neighbours, and to about 0.03 electron. In our tests an imbalance of under 0.2 electron followed the gradient poorly.", "At La1, La2, La3, Sn1 and Sn2, a coarser mesh of k-points may change the gradient by up to a quarter, or by 0.04 × 10²¹ V/m² where it is small.", "Where the asymmetry is near 1, Vzz's sign and axis say little.", "The remaining notes are on the crystal's structure and ground state.", "The magnetic order is undecided, since the lowest states are too close to rank with confidence. DFT often gives a metal weak moments that the real one lacks, so this one's may not be real."]}, "run_times": {"this_property": ["r²SCAN single point with electric field gradients, 2 runs (18 atoms, spin-polarised): 2.1 min (192 k-points) and 3.4 min (7×7×7 k-mesh) on 16 vCPUs (Intel Xeon).", "r²SCAN single point (18 atoms, 192 k-points, spin-polarised): 1.7 min on 16 vCPUs (AMD EPYC).", "Together these used 1.9 vCPU-hours."]}}